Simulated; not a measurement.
{"formula": "MnNi2Ir", "space_group": "I-4m2", "property": "Bader charges", "method": {"name": "r²SCAN, with Bader's analysis of the density", "program": "our DFT code", "known_error": "In our tests on over 100 crystals, our DFT code's and VASP's mean charges of an element differed by 0.01 e in the median, and by about 0.3 e at most, in perchlorates, where our DFT code's match a calculation with all the electrons."}, "notes": ["Sites are numbered by element in the order of the structure's list, and are given only where an element's atoms differ by 0.05 e or more.", "A Bader charge is not an oxidation state: in a salt it's usually smaller, and in an alloy it also counts how the atoms share the space.", "Our own script averages the atoms' charges, and gives any maximum of the density on a bond between two like atoms of a non-metal or metalloid to those atoms.", "Electrons between the atoms, as in an electride, count as an atom's unless the density has a maximum there.", "The values leave out spin–orbit coupling.", "The remaining notes are on the crystal's structure and ground state.", "r²SCAN can give a metal moments that are too large, or that the real one lacks, and can choose the wrong order."], "values": {"mean_charges_e": {"Mn": 0.83, "Ni": 0.01, "Ir": -0.85}, "charges_of_unlike_sites_e": {"Ni1": 0.05, "Ni2": -0.03}, "mean_basin_volumes_Å3": {"Mn": 9.6, "Ni": 10.7, "Ir": 17.3}}, "structure": {"cell": {"a": 3.642, "c": 7.291}, "sites": [["Mn", "2a", 0, 0, 0], ["Ni", "2b", 0, 0, 0.5], ["Ni", "2c", 0, 0.5, 0.25], ["Ir", "2d", 0, 0.5, 0.75]], "relaxed_in": "r²SCAN", "starting_structure": "a calculated one from the Alexandria database"}, "ground_state": {"method": "r²SCAN", "program": "our DFT code", "energy_above_hull_meV_per_atom": 50, "magnetic_order": "antiferromagnetic"}, "run_times": {"this_property": ["Our DFT code, r²SCAN single point with Bader charges (8 atoms, 968 k-points, spin-polarised): 2.9 min on 4 vCPUs (AMD EPYC)."]}}